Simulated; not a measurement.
{"formula": "Y2Pd3ZnGe4", "space_group": "P-4m2", "property": "optical response and colour of a metal", "method": {"name": "r²SCAN", "program": "dft", "known_error": "In our tests on 21 metals, its reflectance near 633 nm missed the measured one by 4 percentage points in the median, but by 19 to 28 in copper, TiN and AuAl₂, and in an earlier test by 38 in VN."}, "notes": ["The spectrum is that of independent particles, without local fields or spin–orbit coupling. The free electrons' damping isn't calculated, but taken as 0.1 eV. The transitions between bands are smeared by 0.1 eV, and their lifetimes, which would smooth peaks and dips, are left out.", "A reflectance is a flat surface's at normal incidence, and the colour is that of its mirror reflection in daylight. They and ε are means over polarisations. The film is free-standing and has that mean ε, and the sunlight is AM1.5G. The sphere is far smaller than the wavelength, and a value for a range is a mean over photon energy.", "The lowest plasmon is taken as the first energy at which ε₁ rises through zero with an ε₂ under 2, or under 5 if that zero is sharp. The strongest peak of energy loss can lie far higher. Over 8 eV ε₁ often grazes zero, so the plasmon can be many eV wide, and another zero could have counted. Its energy hasn't been tested against measurement."], "structure": {"cell": {"a": 4.083, "c": 10.93}, "sites": [["Y", "2g", 0, 0.5, 0.2414], ["Pd", "1a", 0, 0, 0], ["Pd", "2g", 0, 0.5, 0.6379], ["Zn", "1b", 0.5, 0.5, 0], ["Ge", "1c", 0.5, 0.5, 0.5], ["Ge", "1d", 0, 0, 0.5], ["Ge", "2g", 0, 0.5, 0.8606]], "relaxed_in": "r²SCAN", "starting_structure": "a calculated one from the Alexandria database"}, "values": {"unscreened_plasma_energy_of_free_electrons_eV": 4.59, "least_unscreened_plasma_energy_over_polarisations_eV": 3.95, "polarisation_of_plasmon_and_onset": "across c", "lowest_plasmon_eV": 14.98, "interband_onset_eV": null, "reflectance_percent": {"450 nm": 46, "550 nm": 47, "633 nm": 50, "650 nm": 51}, "permittivity_at_633_nm": {"ε1": -1.6, "ε2": 14}, "interband_ε2": {"0.5 eV": 60, "0.75 eV": 49, "1 eV": 26, "1.25 eV": 18, "1.5 eV": 17, "2 eV": 14, "3 eV": 12, "5 eV": 7.9}, "plasmonic_quality_−ε1/ε2_at_633_nm": 0.11, "colour_CIELAB": {"L*": 75, "a*": 0, "b*": 1, "C*": 1}, "sunlight_absorbed_by_an_opaque_piece_percent": 42, "daylight_through_a_10_nm_film_percent": 31, "width_of_hyperbolic_range_eV": 0.0, "absorption_of_a_small_sphere_in_water_um2_per_um3": {"400 to 700 nm": 18, "700 to 1350 nm": 7.1}, "mean_interband_ε2_from_800_to_2500_nm": 32}, "ground_state": {"method": "r²SCAN", "program": "dft", "energy_above_hull_meV_per_atom": 23, "magnetic_order": "none"}, "notes_on_the_results": {"notes": ["The free electrons' plasma energy is 4.59 eV (4.9 across c and 4.0 along c). The plasmon is given for light polarised across c, where the crystal conducts best. That polarisation's ε₁ first rises through zero at 2.16 eV, but with an ε₂ of 14 that is too damped to count as a plasmon. The lowest zero that is sharp, or has little loss, is the plasmon at 14.98 eV.", "For light polarised across c, the ε₂ of the transitions between bands is already over 1 at 0.3 eV, the lowest energy that is looked at, so no onset is given. A clear window, in which it stays under 1 just above the plasmon, is looked for only where the plasmon lies under 5 eV.", "At 633 nm, by axis, ε is −3.6 + 15i across c and 2.3 + 12i along c. Depending on the polarisation, it reflects 54% across c and 42% along c, a contrast of 12 points.", "The absorption of a small sphere of it in water has no strong, clear peak between 0.5 and 5 eV, but rises to 56 μm² per μm³ by 5 eV. The sphere's plasmon needs ε₁ near −3.5 and a small ε₂.", "From 2.33 eV to 4.01 eV, ε₁ is negative for one polarisation and positive for another, and that is the widest of several such stretches. But to count as hyperbolic it has to be larger in size than ε₂ in both, and no such range is 0.05 eV wide. Within that stretch it comes nearest at 3.52 eV, where ε is −1.0 + 10i across c and 1.2 + 12i along c."]}, "run_times": {"this_property": ["r²SCAN single point with independent-particle optics (10 atoms, 324 k-points, 162-point k-mesh for the optics, 153 bands, k·p interpolation between the k-points): 2.3 min on 4 vCPUs (AMD EPYC)."]}}